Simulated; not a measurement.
{"formula": "SrAl2O4", "space_group": "P6_3", "property": "Seebeck coefficient against doping and temperature", "of": {"carriers": "holes"}, "method": {"name": "Boltzmann equation at a constant relaxation time, on r²SCAN's bands with spin–orbit coupling", "program": "The DFT code and BoltzTraP2 26.3.1", "known_error": "In our only tests with gaps over 1 eV in r²SCAN, on three oxides and TiCoSb, whose gaps reach 2.2 eV, it fell short of all 14 measured coefficients, typically by a third. Our checks add no k-points between the lines that a note describes, so a value can occasionally be off by several times what they show, above all where many bands cross near an edge, as in a supercell."}, "notes": ["Each mass is that of one parabolic band with as many holes and the same conductivity or Seebeck coefficient.", "The values without an axis are for grains of all orientations side by side.", "While one sign of carrier conducts, the coefficient depends on how the relaxation time changes with energy, and not on its length. The second set of values has scattering in proportion to the density of states, which in doped crystals missed measurements by more, nearly always falling short, and sometimes had the wrong sign.", "Doping only moves the Fermi level in the static crystal's bands, which is crude at 10²¹ per cm³. Phonon drag and polarons are left out, and whether the crystal can be so doped or so heated isn't calculated.", "The remaining notes are on the crystal's structure and ground state.", "A real form can lie above another if it is made at high pressure or temperature. DFT can also misrank two forms, as r²SCAN puts rutile above anatase, and hcp Co above bcc.", "The gap in r²SCAN is typically 20 to 30% too narrow, by our tests."], "caution": "Some of these results are doubtful; see the notes after them.", "values": {"net_doping_per_cm3": [1e+18, 1e+19, 1e+20, 1e+21], "seebeck_coefficient_microvolt_per_K": {"300 K": [657, 459, 264, 89], "600 K": [754, 556, 358, 169], "900 K": [813, 615, 417, 224]}, "seebeck_coefficient_with_scattering_by_density_of_states_microvolt_per_K": {"300 K": [599, 401, 206, 24], "600 K": [696, 497, 299, 106], "900 K": [756, 558, 360, 165]}, "seebeck_coefficient_by_axis_microvolt_per_K": {"a": {"300 K": [647, 449, 252, 67], "600 K": [732, 533, 336, 142], "900 K": [787, 588, 390, 196]}, "c": {"300 K": [662, 464, 269, 99], "600 K": [764, 565, 368, 180], "900 K": [823, 624, 426, 234]}}, "conductivity_over_relaxation_time_1e18_per_ohm_m_s": {"300 K": [0.0059, 0.059, 0.56, 3.7], "600 K": [0.0026, 0.026, 0.25, 2.0], "900 K": [0.0016, 0.015, 0.15, 1.4]}, "conductivity_over_relaxation_time_by_axis_1e18_per_ohm_m_s": {"a": {"300 K": [0.003, 0.03, 0.29, 1.7], "600 K": [0.0012, 0.012, 0.11, 0.86], "900 K": [0.00062, 0.0062, 0.061, 0.52]}, "c": {"300 K": [0.012, 0.12, 1.1, 7.6], "600 K": [0.0054, 0.054, 0.53, 4.4], "900 K": [0.0034, 0.034, 0.34, 3.0]}}, "fermi_level_below_the_valence_band_top_eV": {"300 K": [-0.14, -0.08, -0.02, 0.06], "600 K": [-0.36, -0.24, -0.12, 0.01], "900 K": [-0.6, -0.42, -0.24, -0.06]}, "conductivity_mass_in_electron_masses": {"300 K": [4.8, 4.8, 5.0, 7.6], "600 K": [11, 11, 11, 14], "900 K": [18, 18, 18, 21]}, "seebeck_mass_in_electron_masses": {"300 K": [3.5, 3.5, 3.5, 3.1], "600 K": [3.8, 3.8, 3.8, 3.7], "900 K": [4.0, 4.0, 4.0, 3.9]}, "highest_power_factor_over_relaxation_time_1e10_W_per_m_K2_s": {"300 K": 4.7, "600 K": 5.9, "900 K": 6.8}, "doping_at_that_power_factor_per_cm3": {"300 K": 3e+20, "600 K": 8e+20, "900 K": 1e+21}, "seebeck_coefficient_at_that_power_factor_microvolt_per_K": {"300 K": 180, "600 K": 190, "900 K": 224}, "gap_of_these_bands_eV": 4.8}, "structure": {"cell": {"a": 8.905, "c": 8.401}, "sites": [["Sr", "2a", 0, 0, 0], ["Sr", "2b", "1/3", "2/3", 0.0163], ["Sr", "2b", "1/3", "2/3", 0.478], ["Al", "6c", 0.016, 0.3391, 0.3122], ["Al", "6c", 0.0201, 0.3364, 0.7045], ["O", "6c", 0.0935, 0.5514, 0.2397], ["O", "6c", 0.0948, 0.3677, 0.5079], ["O", "6c", 0.1113, 0.231, 0.2202], ["O", "6c", 0.2081, 0.418, 0.8214]], "relaxed_in": "r²SCAN", "starting_structure": "a calculated one from the Materials Project"}, "ground_state": {"method": "r²SCAN", "program": "dft", "energy_above_hull_meV_per_atom": 7, "magnetic_order": "none"}, "notes_on_the_results": {"notes": ["The bands have a gap of 4.80 eV, against a gap of 4.80 eV without spin–orbit coupling.", "Within 0.3 eV of their top, the valence bands have maxima at Γ (one valley), at K (one valley, with one spin, 0.10 eV lower), at K (2 valleys, 0.14 eV lower), at H (2 valleys, 0.19 eV lower) and further off at other points. Valleys with a barrier of under 15 meV between them count as one. Where the coupling parts the spins, a valley that is named for a point may lie beside it. Where two bands cross, the interpolation can make the crossing look like a valley.", "The sums count the calculated bands' states within 1.2 eV of the band edges, with BoltzTraP2's limit on the Fermi function's argument (fd._FD_XMAX) set to 60. For the second set, our script finds the mean squared velocity at each energy in bins of 0.005 meV, on up to eight randomly shifted k-meshes.", "BoltzTraP2 interpolated the bands from 110 k-points that symmetry leaves distinct, and misses further points near the edges by about 1 meV. The crystal's lattice planes lie up to 8.4 Å apart, so each k-point near a band edge was put on a line of 20 across the zone, at right angles to those planes. As a check, the sums were repeated with lines of half as many, and with a Fourier series that is smoother from one line to the next, each time with other random shifts. That changes the given tables of Seebeck coefficients and conductivities by 3% or less, with a coefficient's size taken as at least 86 μV/K and at most 500.", "The highest power factor is sought among the dopings of 10¹⁷ to 10²¹ per cm³ that give the coefficient the carriers' own sign, and leave the Fermi level within 0.5 eV of the gap. At 900 K it is still rising at one of those limits.", "The remaining notes are on the crystal's structure and ground state.", "The crystal lies 7 meV per atom above another structure of this formula, a measured one (COD 2002284) in space group P2_1."]}, "run_times": {"this_property": ["r²SCAN+SOC single point with band energies, 3 runs (42 atoms, 3×3×3 k-mesh): from 54 s (bands at 15 k-points) to 6.3 min (bands at 86 k-points) on 16 vCPUs, summing to 8.7 min.", "BoltzTraP2, band interpolation and Boltzmann transport, 3 runs (42 atoms, 56 bands): from 34 s to 35 s (both of those: 110 irreducible k-points) on 4 vCPUs (Intel Xeon), summing to 1.7 min.", "BoltzTraP2, band interpolation and search for valleys (42 atoms, 56 bands, 30 irreducible k-points): 3 s on 4 vCPUs (AMD EPYC).", "Together these used 2.4 vCPU-hours."]}}